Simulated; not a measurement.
{"material": "amorphous As₃₈Ge₃₂Te₃₀", "family": "selector and phase-change alloys", "design": {"base": "As", "second": "Ge", "second_percent": 32, "third": "Te", "third_percent": 30, "fourth": null, "fourth_percent": 0}, "nominal_atomic_percent": {"As": 38.0, "Ge": 32.0, "Te": 30.0}, "method": "One cell of this glass, which learned potentials quenched from the melt and DFT then relaxed. One cell's values scatter about the glass's. The melts were cooled under a load, which was chosen to bring six trial glasses near their measured densities. So fast a quench leaves more disorder than a real glass has, and the composition may really crystallise or unmix. VASP then calculated the cells in r²SCAN+rVV10 at one k-point, without spin. A learned potential proposes how the ions follow a strain or a field, and directions in which it slides are pinned. That can leave one cell's modulus a fifth too high. The moduli are Voigt's averages, an upper bound. Neighbours are counted within 0.4 Å of the sum of their covalent radii but not across four-membered rings, and their means are over the atoms. The mean bond length averages each kind of bond's median. The formation energy is from the elements' crystals and molecules, with no correction. The electrons' responses are plain r²SCAN's. The spectrum is of independent electrons on a finer mesh, with the empty bands raised by HSE06's shift. Tauc's line is fitted where α is 100,000 to 400,000 per cm. The index is at 1550 nm, from that spectrum alone. The index leaves out the defects' absorption, below the Tauc gap or under 0.25 eV in r²SCAN. A nearly gapless cell's index can be a fifth from the others'.", "check_against_measurements": {"summary": "Against measurements on chalcogenide films and glasses, this method's mean error, and its root-mean-square error in a change, were: density 3% low and 4% (32 cases, and 1 with no value); Young's modulus 14% low and 20% (32 cases); index 7% high and 11% (18 cases); dielectric constant κ 4% high and 24% (8 cases, and 2 with no value); Tauc gap 22% low and 29% (27 cases). Over amorphous materials of all sorts, they were 1% high and 2% for 50 bond lengths, and 1% high and 13% for 53 coordination numbers. Between like materials the Tauc gap did no better than predicting no change. There were too few cases to judge dielectric constant κ. No formation energy or thermal conductivity was compared.", "properties": {"density": {"bar": "met", "least_change_taken_as_resolved": "10%"}, "Young's modulus": {"bar": "missed, with an error in a change of 20%, against a bar of 13% and 44% for predicting no change", "least_change_taken_as_resolved": "22%"}, "refractive index": {"bar": "missed, with an error in a change of 11%, against a bar of 3.5% and 22% for predicting no change", "least_change_taken_as_resolved": "13%"}, "mean bond length": {"bar": "missed, with an error in a change of 2.7% among films, against a bar of 2% and 22% for predicting no change", "least_change_taken_as_resolved": "4%"}, "mean coordination number": {"bar": "missed, with an error in a change of 13% (15% among films), against a bar of 10% and 69% for predicting no change", "least_change_taken_as_resolved": "17%"}}, "failed": {"Tauc gap, between like materials": "an error in a change of 29%, against a bar of 9% and 24% for predicting no change"}}, "atoms_in_the_cell": {"As": 38, "Ge": 32, "Te": 30}, "density_g_per_cm3": 5.296, "youngs_modulus_gpa": 38.104, "mean_coordination": 3.04, "mean_bond_length_angstrom": 2.563, "formation_energy_ev_per_atom": 0.079, "bulk_modulus_gpa": 26.539, "shear_modulus_gpa": 15.112, "failures": [], "structure_from_the_learned_potential": {"cubic_cell_side_angstrom": 14.194, "positions_angstrom": {"As": [[9.78, 2.322, 3.468], [2.151, 8.077, 14.014], [10.57, 4.933, 12.654], [9.126, 3.28, 13.845], [1.623, 9.767, 8.892], [4.669, 4.618, 2.661], [10.386, 1.562, 10.871], [12.285, 10.615, 4.689], [13.844, 8.148, 13.716], [5.896, 4.65, 5.982], [7.753, 6.422, 3.81], [8.904, 5.237, 10.777], [6.866, 4.076, 3.771], [8.72, 12.211, 4.253], [7.738, 9.917, 4.352], [4.787, 5.403, 8.974], [5.52, 2.466, 7.097], [7.962, 8.856, 12.395], [12.364, 12.793, 5.796], [10.32, 8.452, 11.938], [12.41, 4.334, 0.923], [11.729, 6.368, 8.533], [9.09, 6.374, 1.729], [4.999, 12.044, 5.436], [10.777, 9.108, 5.999], [11.954, 1.18, 3.553], [0.021, 1.223, 9.646], [9.735, 10.51, 7.801], [7.287, 12.989, 9.431], [8.051, 9.135, 0.656], [12.085, 3.52, 11.241], [7.57, 1.419, 6.07], [13.3, 9.957, 9.061], [2.254, 7.539, 8.135], [8.675, 0.075, 7.783], [12.709, 4.833, 4.516], [5.157, 0.02, 8.951], [6.41, 3.505, 9.209]], "Ge": [[13.318, 3.061, 2.824], [12.093, 13.543, 1.94], [13.287, 6.592, 1.432], [5.248, 1.83, 10.604], [12.706, 8.307, 7.332], [7.282, 6.488, 12.161], [10.903, 9.689, 1.039], [10.838, 3.456, 5.412], [1.254, 0.963, 11.759], [0.583, 7.276, 6.309], [9.973, 12.514, 6.445], [8.303, 14.12, 11.394], [5.492, 6.936, 2.87], [3.166, 13.542, 4.629], [4.993, 6.748, 11.143], [13.796, 11.884, 7.587], [9.294, 12.534, 13.028], [2.839, 6.431, 12.278], [2.756, 10.053, 12.58], [10.127, 4.112, 1.752], [3.076, 2.617, 11.44], [1.42, 13.189, 13.385], [7.567, 9.812, 6.855], [9.783, 7.319, 9.749], [10.881, 11.488, 2.839], [0.408, 13.674, 1.518], [1.489, 6.311, 10.138], [9.967, 2.126, 8.488], [6.674, 13.716, 4.798], [1.2, 13.647, 8.393], [5.384, 10.522, 3.441], [1.424, 8.362, 4.067]], "Te": [[6.458, 1.107, 12.764], [10.887, 10.99, 11.614], [1.604, 10.686, 6.375], [4.967, 0.64, 3.147], [13.17, 6.576, 10.754], [5.451, 8.288, 0.645], [4.244, 8.334, 4.723], [11.322, 7.719, 2.87], [7.525, 11.743, 0.584], [1.566, 11.995, 3.206], [1.303, 5.996, 2.692], [3.056, 4.174, 13.515], [9.09, 4.307, 7.199], [10.929, 0.153, 13.967], [3.146, 12.894, 10.074], [13.744, 2.568, 13.024], [1.93, 0.902, 6.36], [4.67, 9.34, 10.803], [0.534, 11.298, 11.771], [1.376, 1.879, 2.212], [7.053, 4.92, 0.054], [3.433, 4.554, 4.967], [0.068, 4.701, 6.577], [2.397, 3.945, 9.255], [3.781, 12.129, 13.816], [12.106, 13.87, 10.117], [5.256, 10.777, 7.707], [12.011, 1.718, 6.999], [13.568, 10.236, 1.095], [7.571, 7.535, 8.22]]}}, "structure_relaxed_by_dft": {"cubic_cell_side_angstrom": 14.131, "positions_angstrom": {"As": [[9.648, 2.36, 3.566], [2.072, 8.04, 13.837], [10.489, 4.887, 12.622], [9.033, 3.195, 13.739], [1.493, 9.544, 9.029], [4.594, 4.556, 2.733], [10.308, 1.294, 10.808], [12.496, 10.605, 4.691], [13.706, 8.11, 13.515], [5.869, 4.793, 6.059], [7.648, 6.558, 3.692], [8.847, 5.132, 10.704], [6.823, 4.179, 3.843], [8.844, 12.101, 4.083], [7.796, 9.803, 4.243], [4.787, 5.372, 8.953], [5.538, 2.558, 7.131], [7.937, 8.814, 12.248], [12.394, 12.767, 5.84], [10.287, 8.305, 11.886], [12.311, 4.241, 0.944], [11.361, 6.068, 8.249], [9.046, 6.338, 1.648], [5.243, 12.305, 5.138], [10.834, 9.127, 5.847], [11.793, 1.115, 3.671], [14.102, 1.138, 9.633], [9.83, 10.482, 7.699], [7.185, 12.866, 9.361], [7.942, 9.036, 0.591], [12.029, 3.454, 11.215], [7.56, 1.536, 6.088], [13.108, 9.653, 9.062], [2.214, 7.414, 8.15], [8.62, 0.068, 7.747], [12.811, 4.738, 4.458], [5.141, 0.079, 8.921], [6.465, 3.554, 9.244]], "Ge": [[13.216, 2.918, 2.849], [11.99, 13.439, 2.028], [13.256, 6.507, 1.323], [5.311, 1.832, 10.65], [12.563, 8.048, 7.255], [7.238, 6.42, 12.063], [11.014, 9.645, 1.091], [10.797, 3.633, 5.377], [1.178, 0.963, 11.77], [0.578, 7.125, 6.3], [9.964, 12.497, 6.354], [8.323, 13.906, 11.363], [5.366, 6.94, 2.75], [3.133, 13.587, 4.681], [4.973, 6.764, 11.077], [13.648, 11.692, 7.679], [9.329, 12.341, 13.019], [2.845, 6.366, 12.201], [2.737, 10.005, 12.445], [10.011, 4.038, 1.758], [3.071, 2.545, 11.458], [1.35, 13.121, 13.402], [7.658, 9.788, 6.749], [9.677, 7.234, 9.666], [10.953, 11.374, 2.935], [0.35, 13.539, 1.61], [1.478, 6.137, 10.131], [9.457, 2.336, 8.677], [6.823, 14.091, 4.258], [1.169, 13.471, 8.428], [5.502, 10.54, 3.339], [1.369, 8.342, 4.08]], "Te": [[6.499, 0.973, 12.775], [10.951, 10.823, 11.586], [1.672, 10.541, 6.56], [4.597, 0.96, 3.081], [13.191, 6.154, 10.886], [5.349, 8.306, 0.518], [4.21, 8.399, 4.635], [11.337, 7.587, 2.863], [7.477, 11.66, 0.624], [1.561, 11.954, 3.341], [1.381, 6.023, 2.572], [2.976, 4.16, 13.514], [9.433, 5.582, 6.425], [10.973, 0.059, 13.912], [3.184, 12.826, 10.062], [13.582, 2.496, 13.079], [1.91, 0.929, 6.497], [4.651, 9.368, 10.689], [0.54, 11.299, 11.662], [1.347, 1.824, 2.173], [6.981, 4.851, 0.02], [3.402, 4.655, 5.072], [0.055, 4.537, 6.627], [2.517, 3.864, 9.225], [3.713, 12.008, 13.832], [12.096, 13.618, 10.05], [5.428, 11.037, 7.392], [11.601, 1.924, 7.178], [13.693, 10.06, 1.174], [7.319, 7.762, 8.448]]}}, "run_times": ["melt and quench on a learned NEP in LAMMPS, and an anneal on PET-MAD-S 1.6, 6 runs (100 atoms): 740 to 956 s each on 4 vCPUs (AMD EPYC, Intel Xeon).", "r²SCAN+rVV10 relaxation in VASP, 6 runs (100 atoms): 595 to 1,303 s each on 16 vCPUs (AMD EPYC, Intel Xeon).", "r²SCAN response to a field in VASP, with no result, 2 runs: 50 to 3,331 s each on 16 vCPUs (AMD EPYC, Intel Xeon).", "r²SCAN+rVV10 elastic constants in VASP, 6 runs (100 atoms): 600 to 1,079 s each on 16 vCPUs (AMD EPYC, Intel Xeon).", "HSE06 levels in VASP, 4 runs (100 atoms): 143 to 204 s each on 16 vCPUs (AMD EPYC, Intel Xeon).", "r²SCAN optical spectrum in VASP, 4 runs (100 atoms): 357 to 534 s each on 16 vCPUs (AMD EPYC, Intel Xeon).", "r²SCAN response to a field in VASP, 2 runs (100 atoms): 1,459 to 2,982 s each on 16 vCPUs (AMD EPYC, Intel Xeon).", "r²SCAN+rVV10 force constants in VASP, 2 runs (100 atoms): 435 to 467 s each on 16 vCPUs (AMD EPYC)."]}